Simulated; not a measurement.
{"formula": "Fe4O5", "space_group": "Cmcm", "property": "the elastic constants, and the bulk, shear and Young's moduli", "method": {"name": "small strains, starting from the crystal as relaxed in r²SCAN", "program": "our DFT code", "run_in": "r²SCAN", "as_run": ["Our DFT code strained the relaxed crystal, in r²SCAN."], "in_general": "The cell is strained slightly along each independent direction, its atoms are relaxed, and the elastic constants are read from the stresses, in the ground state's own method and magnetic order. The moduli are Hill's means for a dense polycrystal at 0 K. They say how a perfect crystal gives at first, and nothing of when it yields or breaks. Our DFT code, VASP or ABINIT gives the forces and stresses, and our own scripts fit the constants to them. Outside our DFT code they also relax the atoms, and they correct VASP's stress for its cutoff.", "caveats": ["The ground state's runs didn't search the filling of the open d or f shell, so a state of lower energy, perhaps with a gap, may have been missed."]}, "notes": ["Our DFT code strained the relaxed crystal, in r²SCAN."], "values": {"bulk_modulus_in_GPa": 204, "shear_modulus_in_GPa": 77, "Young's_modulus_in_GPa": 205}, "structure": {"cell": {"a": 2.836, "b": 9.856, "c": 12.572}, "sites": [["Fe", "4a", 0, 0, 0], ["Fe", "4c", 0, 0.5048, 0.25], ["Fe", "8f", 0, 0.2578, 0.6197], ["O", "4c", 0, 0.8472, 0.25], ["O", "8f", 0, 0.0912, 0.1439], ["O", "8f", 0, 0.3596, 0.0438]], "relaxed_in": "r²SCAN", "starting_structure": "a measured one from the Crystallography Open Database"}, "notes_on_the_results": {"notes": ["Elastic constants in GPa (atoms relaxed under strains of about 2%, x along a and y in the plane of a and b, averaged over magnetic domains): C₁₁ = 345, C₁₂ = 149, C₁₃ = 130, C₂₂ = 350, C₂₃ = 153, C₃₃ = 286, C₄₄ = 74.1, C₅₅ = 51.7, C₆₆ = 85.5.", "A polycrystal, by Hill's mean: bulk modulus 204 GPa, shear modulus 76.9 GPa, Young's modulus 205 GPa, Poisson's ratio 0.33."]}, "run_times": {"this_calculation": ["Our DFT code, r²SCAN relaxation in a fixed cell for the elastic constants, 9 runs (18 atoms, 1,296 k-points, spin-polarised): from 7.3 min (5 steps) to 57 min (9 steps) on 16 vCPUs, summing to 3.1 h."]}}